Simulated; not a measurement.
{"formula": "C6H16Cl2N4O10", "space_group": "P2_1/c", "property": "relaxed structure and formation energy", "method": {"name": "r²SCAN+rVV10", "program": "dft", "known_error": "On molecular and organic crystals with hydrogen in our tests, none with a Hubbard U, it put 14 formation energies 0.1 eV per atom below their measured enthalpies, and made volumes 5% too small, on average. Its competing phases and elements may have used any of our builds. Put on one zero, their energies agreed within 0.13 meV per atom in nine of ten, but about one magnetic run in fifty ended in another state."}, "notes": ["The hull is built from a list of measured and predicted phases of these elements, in the same method. Most of those were relaxed by a learned potential and then loosely by DFT, which in a few left the potential's cell as it was.", "The formation energy leaves out zero-point energy, which matters with so much hydrogen, and in our tests those of compounds rich in N–H bonds lay 0.06 to 0.19 eV per atom below their measured enthalpies.", "The cohesive energy is relative to free atoms, and not to free molecules.", "An organic compound can lie far above the hull and still keep, since its bonds change only over high barriers.", "The groups are judged by their atoms' distances, and leave out bonds to metals.", "A label such as C1 counts that element's sites, in the structure's order.", "The formation energy is relative to graphite, H₂ molecules, O₂ molecules, N₂ molecules and Cl₂ molecules.", "Our list of phases has no other structure of this formula, so none was compared.", "In a crystal of molecules, the gap in r²SCAN+rVV10 was typically 35 to 45% narrower than by G₀W₀ in our tests."], "values": {"formation_energy_eV_per_atom": -0.367, "energy_above_hull_meV_per_atom": 547, "cohesive_energy_eV_per_atom": 3.89, "band_gap_eV": 4.02, "gap_is_direct": true, "least_direct_gap_eV": 4.02, "density_g_per_cm3": 1.87, "volume_Å3_per_atom": 8.78, "magnetic_order": "none", "covalent_groups_of_non_metals_per_formula_unit": {"C6H16N4O2": 1, "ClO4": 2}, "dimensions_of_bonding": 0, "is_polar": false, "nearest_neighbours_Å": {"H–N": 1.02, "C–H": 1.09, "C–O": 1.23, "O–Cl": 1.44}, "neighbours": {"C1": "1 O at 1.23 Å, 1 N at 1.34 Å (O–C–N 125°) and 1 C at 1.54 Å", "C2 and C3": "2 H at 1.09 Å (109° apart), 1 N at 1.45 to 1.49 Å and 1 C at 1.52 Å (N–C–C 112 to 113°)", "H1 and H4": "1 N at 1.02 Å, facing 1 O at 2.05 to 2.23 Å (N–H···O 131 to 169°)", "H2, H3, H7 and H8": "1 C at 1.09 Å", "H5 and H6": "1 N at 1.03 Å, facing 1 O at 1.84 to 1.92 Å (N–H···O 167 to 171°)", "O1, O2, O4 and O5": "1 Cl at 1.44 to 1.47 Å", "O3": "1 C at 1.23 Å", "N1": "1 H at 1.02 Å and 2 C at 1.34 and 1.45 Å (C–N–C 122°)", "N2": "3 H (1 at 1.02 and 2 at 1.03 Å) and 1 C at 1.49 Å", "Cl": "4 O (2 at 1.44, 1 at 1.46 and 1 at 1.47 Å)"}, "lowest_mixture_of_other_formulas": [{"formula": "NH4HCO3", "space_group": "Pccn", "share_of_atoms": 0.395, "formation_energy_eV_per_atom": -0.965, "structure_is_from": "the Materials Project"}, {"formula": "NH4Cl", "space_group": "P-43m", "share_of_atoms": 0.316, "formation_energy_eV_per_atom": -0.706, "structure_is_from": "the Materials Project"}, {"formula": "CO2", "space_group": "Pa-3", "share_of_atoms": 0.197, "formation_energy_eV_per_atom": -1.384, "structure_is_from": "the Materials Project"}, {"formula": "C3H3O3N3", "space_group": "C2/c", "share_of_atoms": 0.053, "formation_energy_eV_per_atom": -0.711, "structure_is_from": "the Materials Project"}, {"formula": "C", "share_of_atoms": 0.04}], "energy_above_that_mixture_meV_per_atom": 547}, "measured": ["Measured at an unlisted temperature: a = 8.517 Å, b = 7.731 Å, c = 13.733 Å and β = 127.95° (Acta Crystallographica C, 1999; COD 2008396). The relaxed volume is 6.5% smaller. In the measured cell, the relaxed fractional coordinates put every atom but H within 0.18 Å of its measured place, and every H within 0.38 Å. A measured place of H is often rough, above all where it was found with X-rays, which hardly see H and put it too near the atom that it is bonded to.", "Measured: volume 9.38 Å³/atom (293 K, diffraction)."], "structure": {"cell": {"a": 8.295, "b": 7.508, "c": 13.518, "beta": 127.6}, "sites": [["C", "4e", 0.0788, 0.0754, 0.0269], ["C", "4e", 0.1676, 0.1354, 0.629], ["C", "4e", 0.356, 0.1507, 0.764], ["H", "4e", 0.0798, 0.6914, 0.4229], ["H", "4e", 0.0722, 0.0264, 0.6188], ["H", "4e", 0.2194, 0.1066, 0.5735], ["H", "4e", 0.2236, 0.0754, 0.8504], ["H", "4e", 0.2192, 0.2061, 0.3284], ["H", "4e", 0.4338, 0.1943, 0.9407], ["H", "4e", 0.4507, 0.2378, 0.2766], ["H", "4e", 0.4463, 0.0294, 0.7938], ["O", "4e", 0.1186, 0.5339, 0.8007], ["O", "4e", 0.2136, 0.7305, 0.7069], ["O", "4e", 0.2188, 0.0741, 0.0187], ["O", "4e", 0.3106, 0.7075, 0.4079], ["O", "4e", 0.4624, 0.5506, 0.8786], ["N", "4e", 0.0461, 0.2035, 0.0813], ["N", "4e", 0.3033, 0.1796, 0.8504], ["Cl", "4e", 0.278, 0.651, 0.8226]], "relaxed_in": "r²SCAN+rVV10", "before_relaxation": {"source": "a measured one from the Crystallography Open Database", "space_group": "P2_1/c", "cell": {"a": 8.517, "b": 7.731, "c": 13.733, "beta": 127.95}, "sites": [["C", "4e", 0.0778, 0.0727, 0.0278], ["C", "4e", 0.1702, 0.1489, 0.6325], ["C", "4e", 0.3488, 0.1668, 0.7658], ["H", "4e", 0.046, 0.689, 0.42], ["H", "4e", 0.091, 0.05, 0.623], ["H", "4e", 0.208, 0.127, 0.579], ["H", "4e", 0.213, 0.113, 0.835], ["H", "4e", 0.223, 0.215, 0.328], ["H", "4e", 0.39, 0.206, 0.921], ["H", "4e", 0.419, 0.235, 0.278], ["H", "4e", 0.434, 0.072, 0.801], ["O", "4e", 0.1283, 0.5492, 0.8057], ["O", "4e", 0.2104, 0.7437, 0.7118], ["O", "4e", 0.2172, 0.0685, 0.0225], ["O", "4e", 0.3155, 0.7006, 0.41], ["O", "4e", 0.4546, 0.5718, 0.875], ["N", "4e", 0.0471, 0.1974, 0.0808], ["N", "4e", 0.2914, 0.1902, 0.8475], ["Cl", "4e", 0.2775, 0.666, 0.8249]]}}, "notes_on_the_results": {"notes": ["DFT reaches this structure both by itself and after a learned potential has taken the relaxation's first steps. No distortion of lower symmetry was looked for, except any that an order of spins or orbitals brings, so the crystal may be unstable against one.", "Its volume ends 6% smaller than in the measured structure from which it began. The calculation leaves out thermal and zero-point expansion.", "The strongest bonds, judged by their lengths, form separate C₆H₁₆O₂N₄ and ClO₄ groups, and the shortest contact between those is H–O at 1.84 Å. Between atoms other than H it is C–O at 2.81 Å.", "No moments survive from a start with parallel spins.", "The band gap is direct, at Γ."]}, "run_times": {"relaxation_and_ground_state": ["The learned potential PET-MAD, first guess at the structure, which DFT may not use (76 atoms): 24 s on 4 vCPUs (AMD EPYC).", "r²SCAN+rVV10 single point, 2 runs (76 atoms, 18 k-points, spin-polarised): 18 s each on 16 vCPUs (Intel Xeon).", "r²SCAN+rVV10 relaxation, 4 runs (76 atoms): from 24 s (12 k-points, 10 steps) to 36 s (18 k-points, 11 steps) on 16 vCPUs (Intel Xeon), summing to 1.9 min.", "r²SCAN+rVV10 single point with band energies, 2 runs (76 atoms, 18 k-points): 28 s (bands at 18 k-points) and 59 s (bands at 59 k-points) on 16 vCPUs (Intel Xeon).", "Together these used 65 vCPU-minutes."]}}